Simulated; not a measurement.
{"formula": "Mg5Ag4Bi", "space_group": "P4/mmm", "property": "relaxed structure and formation energy", "method": {"name": "r²SCAN", "program": "dft", "known_error": "On alloys and other crystals with few anions or none in our tests, it missed measured formation enthalpies by 0.05 eV per atom and volumes by 1.5% on average. Its competing phases and elements may have used any of our builds. Put on one zero, their energies agreed within 0.13 meV per atom in nine of ten, but about one magnetic run in fifty ended in another state."}, "notes": ["A learned potential took the relaxation's first steps, and DFT finished it. No distortion of lower symmetry was looked for, except any that an order of spins or orbitals brings, so the crystal may be unstable against one.", "The values with spin–orbit coupling rest on a further run, with no atom moved. All the others leave it out.", "The hull is built from a list of measured and predicted phases of these elements, in the same method. Most of those were relaxed by a learned potential and then loosely by DFT, which in a few left the potential's cell as it was.", "In our tests the cohesive energies of 22 transition metals missed by 0.4 eV per atom on average, and a compound carries its elements' errors in proportion.", "Without spin–orbit coupling, which lowers free atoms of Tl, Pb, Bi and Po, the cohesive energy is too high.", "The states at the Fermi level are averaged over about 0.1 eV.", "A label such as Mg1 counts that element's sites, in the structure's order.", "The formation energy is relative to hcp Mg, fcc Ag and rhombohedral Bi.", "Our list of phases has no other structure of this formula, so none was compared."], "structure": {"cell": {"a": 3.363, "c": 17.488}, "sites": [["Mg", "1a", 0, 0, 0], ["Mg", "2g", 0, 0, 0.1838], ["Mg", "2g", 0, 0, 0.3666], ["Ag", "2h", 0.5, 0.5, 0.0922], ["Ag", "2h", 0.5, 0.5, 0.2751], ["Bi", "1d", 0.5, 0.5, 0.5]], "relaxed_in": "r²SCAN", "before_relaxation": {"source": "a calculated one from the Alexandria database", "space_group": "P4/mmm", "cell": {"a": 3.393, "c": 17.621}, "sites": [["Mg", "1a", 0, 0, 0], ["Mg", "2g", 0, 0, 0.1837], ["Mg", "2g", 0, 0, 0.365], ["Ag", "2h", 0.5, 0.5, 0.092], ["Ag", "2h", 0.5, 0.5, 0.2752], ["Bi", "1d", 0.5, 0.5, 0.5]]}}, "values": {"formation_energy_eV_per_atom": -0.171, "energy_above_hull_meV_per_atom": 60, "cohesive_energy_eV_per_atom": 2.4, "band_gap_eV": 0.0, "states_at_fermi_level_per_eV_per_atom": 0.28, "unenhanced_sommerfeld_coefficient_mJ_per_K2_per_mol_of_atoms": 0.65, "density_g_per_cm3": 6.4, "volume_Å3_per_atom": 19.78, "magnetic_order": "none", "formation_energy_with_spin_orbit_eV_per_atom": -0.168, "band_gap_with_spin_orbit_eV": 0.0, "states_at_fermi_level_with_spin_orbit_per_eV_per_atom": 0.28, "dimensions_of_bonding": 3, "is_polar": false, "nearest_neighbours_Å": {"Mg–Ag": 2.86, "Mg–Bi": 3.33}, "neighbours": {"Mg1": "8 Ag at 2.87 Å and 6 Mg (2 at 3.22 and 4 at 3.36 Å)", "Mg2": "8 Ag (4 at 2.86 and 4 at 2.87 Å) and 6 Mg (1 at 3.20, 1 at 3.22 and 4 at 3.36 Å)", "Mg3": "4 Ag at 2.87 Å, 5 Mg (1 at 3.20 and 4 at 3.36 Å) and 4 Bi at 3.33 Å", "Ag1": "8 Mg at 2.87 Å and 6 Ag (1 at 3.20, 1 at 3.22 and 4 at 3.36 Å)", "Ag2": "8 Mg (4 at 2.86 and 4 at 2.87 Å) and 1 Ag at 3.20 Å", "Bi": "8 Mg at 3.33 Å and 4 Bi at 3.36 Å [cuboctahedron]"}, "shortest_distances_of_other_pairs_Å": {"Ag–Bi": 3.93}, "lowest_mixture_of_other_formulas": [{"formula": "MgAg", "space_group": "Pm-3m", "share_of_atoms": 0.65, "formation_energy_eV_per_atom": -0.211, "structure_is_from": "the Materials Project"}, {"formula": "Mg3Bi2", "space_group": "Ia-3", "share_of_atoms": 0.25, "formation_energy_eV_per_atom": -0.324, "structure_is_from": "the Materials Project"}, {"formula": "MgAg3", "space_group": "Cmcm", "share_of_atoms": 0.1, "formation_energy_eV_per_atom": -0.13, "structure_is_by_analogy": true}], "energy_above_that_mixture_meV_per_atom": 60}, "notes_on_the_results": {"notes": ["The relaxed crystal is itself among the listed phases, one from Alexandria.", "No lower state came from starting with parallel spins."]}, "run_times": {"relaxation_and_ground_state": ["The learned potential PET-MAD, first guess at the structure, which DFT may not use (10 atoms): 12 s on 4 vCPUs (Intel Xeon).", "r²SCAN single point, 4 runs (10 atoms): from 9 s (162 k-points, light settings) to 16 s (50 k-points, spin-polarised) on 4 vCPUs (Intel Xeon), summing to 53 s.", "r²SCAN relaxation (10 atoms, 256 k-points, 4 steps): 20 s on 16 vCPUs (Intel Xeon).", "r²SCAN relaxation, 2 runs (10 atoms): 31 s (256 k-points, 3 steps) and 31 s (484 k-points, 7 steps) on 4 vCPUs.", "r²SCAN single point with band energies (10 atoms, 256 k-points, bands at 126 k-points): 18 s on 4 vCPUs (Intel Xeon 6975P-C).", "r²SCAN single point with density of states (10 atoms, 98 k-points, 784-point k-mesh for the density of states): 14 s on 4 vCPUs (Intel Xeon Platinum 8488C).", "r²SCAN+SOC single point with density of states (10 atoms, 98 k-points, 784-point k-mesh for the density of states): 3 s on one H100 GPU.", "Together these used 16 vCPU-minutes and 3 s of an H100."]}}